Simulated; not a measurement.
{"formula": "AlSnAsO6", "space_group": "P-31c", "property": "relaxed structure and formation energy", "method": {"name": "r²SCAN", "program": "dft", "known_error": "On oxides and halides in our tests, it missed measured formation enthalpies by 0.07 eV per atom and volumes by 1% on average. Its competing phases and elements may have used any of our builds. Put on one zero, their energies agreed within 0.13 meV per atom in nine of ten, but about one magnetic run in fifty ended in another state."}, "notes": ["A learned potential took the relaxation's first steps, and DFT finished it. No distortion of lower symmetry was looked for, except any that an order of spins or orbitals brings, so the crystal may be unstable against one.", "The values with spin–orbit coupling rest on a further run, with no atom moved. All the others leave it out.", "The hull is built from a list of measured and predicted phases of these elements, in the same method. Most of those were relaxed by a learned potential and then loosely by DFT, which in a few left the potential's cell as it was.", "Our list of phases has no other structure of this formula, so none was compared.", "The gap in r²SCAN is typically 20 to 30% too narrow, by our tests."], "structure": {"cell": {"a": 4.817, "c": 8.808}, "sites": [["Al", "2c", "1/3", "2/3", 0.25], ["Sn", "2b", 0, 0, 0], ["As", "2d", "2/3", "1/3", 0.25], ["O", "12i", 0.0083, 0.3596, 0.6356]], "relaxed_in": "r²SCAN", "before_relaxation": {"source": "a calculated one from the Alexandria database", "space_group": "P-31c", "cell": {"a": 4.887, "c": 8.923}, "sites": [["Al", "2c", "1/3", "2/3", 0.25], ["Sn", "2b", 0, 0, 0], ["As", "2d", "2/3", "1/3", 0.25], ["O", "12i", 0.0062, 0.3598, 0.6355]]}}, "values": {"formation_energy_eV_per_atom": -2.062, "energy_above_hull_meV_per_atom": 11, "cohesive_energy_eV_per_atom": 5.04, "band_gap_eV": 2.6, "gap_is_direct": false, "least_direct_gap_eV": 2.65, "density_g_per_cm3": 5.94, "volume_Å3_per_atom": 9.83, "magnetic_order": "none", "formation_energy_with_spin_orbit_eV_per_atom": -2.059, "band_gap_with_spin_orbit_eV": 2.6, "least_direct_gap_with_spin_orbit_eV": 2.66, "dimensions_of_bonding": 3, "is_polar": false, "nearest_neighbours_Å": {"As–O": 1.83, "Al–O": 1.88, "Sn–O": 2.09}, "neighbours": {"Al": "6 O at 1.88 Å [AlO₆ octahedron, angles 81 to 94°]", "Sn": "6 O at 2.09 Å [SnO₆ octahedron]", "As": "6 O at 1.83 Å [AsO₆ octahedron, angles 84 to 93°]", "O": "1 As at 1.83 Å, 1 Al at 1.88 Å and 1 Sn at 2.09 Å"}, "shortest_distances_of_other_pairs_Å": {"Al–Sn": 3.55}, "lowest_mixture_of_other_formulas": [{"formula": "AlAsO4", "space_group": "P3_121", "share_of_atoms": 0.667, "formation_energy_eV_per_atom": -2.175, "structure_is_from": "the Materials Project"}, {"formula": "SnO2", "space_group": "P4_2/mnm", "share_of_atoms": 0.333, "formation_energy_eV_per_atom": -1.869, "structure_is_from": "the Materials Project"}], "energy_above_that_mixture_meV_per_atom": 11}, "notes_on_the_results": {"notes": ["Through its 6 O, Al shares edges with 3 As, and corners with 6 Sn. Through its 6 O, Sn shares corners with 6 Al and 6 As. Through its 6 O, As shares edges with 3 Al, and corners with 6 Sn.", "The formation energy is relative to fcc Al, grey Sn, black As (not its usual form) and O₂ molecules.", "No moments survive from a start with parallel spins.", "The band gap is indirect, from M to Γ. The least direct gap lies at Γ."]}, "run_times": {"relaxation_and_ground_state": ["The learned potential PET-MAD, first guess at the structure, which DFT may not use (18 atoms): 14 s on 4 vCPUs (AMD EPYC).", "r²SCAN single point, 3 runs (18 atoms): from 7 s (48 k-points) to 15 s (320 k-points) on 4 vCPUs (AMD EPYC), summing to 32 s.", "r²SCAN relaxation (18 atoms, 75 k-points, 4 steps): 11 s on 4 vCPUs (AMD EPYC).", "r²SCAN single point with band energies (18 atoms, 75 k-points, bands at 68 k-points): 7 s on 16 vCPUs (AMD EPYC).", "r²SCAN single point with band energies (18 atoms, 75 k-points, bands at 33 k-points): 12 s on 4 vCPUs (AMD EPYC).", "r²SCAN+SOC single point with band energies (18 atoms, 48 k-points, bands at 9 k-points): 8 s on 16 vCPUs (AMD EPYC).", "Together these used 8.6 vCPU-minutes."]}}